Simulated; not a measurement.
{"formula": "CuZnPtO4", "space_group": "Imma", "property": "relaxed structure and formation energy", "method": {"name": "r²SCAN+U (U = 3 eV on Cu)", "program": "our DFT code", "known_error": "On oxides, oxysalts and halides of mono- and divalent Cu in our tests, each left out of the fit of its elements' energies, it missed measured formation enthalpies by 0.02 eV per atom on average. Its competing phases and elements may have used one too. Put on one zero, their energies agreed within 0.13 meV per atom in nine of ten, but about one magnetic run in fifty ended in another state."}, "notes": ["A learned potential took the relaxation's first steps, and DFT finished it. No distortion of lower symmetry was looked for, except any that an order of spins or orbitals brings, so the crystal may be unstable against one.", "The values with spin–orbit coupling rest on a further run, with no atom moved and the spins started along c. All the others leave it out. In our tests on six compounds, our DFT code and VASP differed by 0.01 eV per atom on average in the coupling's effect on the formation energy.", "The hull is built from a list of measured and predicted phases of these elements, in the same method. Most of those were relaxed by a learned potential and then loosely by DFT, which in a few left the potential's cell as it was.", "The energies of the metals with a U, and of O₂, F₂ and Cl₂, each have a shift that is fitted to measured formation enthalpies.", "A label such as O1 counts that element's sites, in the structure's order.", "Our list of phases has no other structure of this formula, so none was compared.", "Its gap is called direct or indirect in the zone of the magnetic cell, which is twice as large as the crystal's primitive cell and folds its bands.", "In our tests on ten oxides and oxychlorides of divalent Cu, the gap in r²SCAN with a U missed measured ones by 0.4 eV on average, and was from 1.0 too narrow to 0.4 too wide.", "r²SCAN+U can choose the wrong magnetic order, or give one to a crystal that really has none.", "Where Cu is beyond divalent, the gap and the moments can be false: r²SCAN with a U gave both to LaCuO₃, whose films are paramagnetic metals (Wang et al., arXiv:2504.07369, 2025)."], "caution": "Some of these results are doubtful; see the notes after them.", "values": {"formation_energy_eV_per_atom": -1.058, "energy_above_hull_meV_per_atom": 0, "band_gap_eV": 1.54, "gap_is_direct": true, "least_direct_gap_eV": 1.54, "density_g_per_cm3": 8.3, "volume_Å3_per_atom": 11.09, "magnetic_order": "antiferromagnetic", "kind_of_order_is_decided_in_this_method": true, "net_moment_μB_per_formula_unit": 0.0, "formation_energy_with_spin_orbit_eV_per_atom": -1.071, "band_gap_with_spin_orbit_eV": 1.56, "dimensions_of_bonding": 3, "is_polar": false, "nearest_neighbours_Å": {"Cu–O": 1.98, "Zn–O": 1.98, "Pt–O": 2.02}, "neighbours": {"Cu": "6 O (4 at 1.98 and 2 at 2.39 Å) [CuO₆ octahedron, uneven bonds, angles 82 to 98°]", "Zn": "4 O (2 at 1.98 and 2 at 1.99 Å) [ZnO₄ tetrahedron, angles 100 to 116°]", "Pt": "6 O at 2.02 Å [PtO₆ octahedron, angles 82 to 98°]", "O1": "2 Cu at 1.98 Å, 1 Zn at 1.98 Å and 1 Pt at 2.02 Å", "O2": "1 Zn at 1.99 Å, 2 Pt at 2.02 Å and 1 Cu at 2.39 Å"}, "shortest_distances_of_other_pairs_Å": {"Cu–Cu": 2.85, "Pt–Pt": 3.03, "Cu–Pt": 3.06, "Zn–Zn": 3.29, "Zn–Pt": 3.42, "Cu–Zn": 3.45}, "lowest_mixture_of_other_formulas": [{"formula": "Zn2PtO4", "space_group": "P4_322", "share_of_atoms": 0.5, "formation_energy_eV_per_atom": -1.317, "structure_is_by_analogy": true}, {"formula": "CuO", "space_group": "C2/c", "share_of_atoms": 0.286, "formation_energy_eV_per_atom": -0.813, "structure_is_from": "the Materials Project"}, {"formula": "PtO2", "space_group": "Pnnm", "share_of_atoms": 0.214, "formation_energy_eV_per_atom": -0.724, "structure_is_from": "the Materials Project"}], "energy_above_that_mixture_meV_per_atom": -12}, "structure": {"cell": {"a": 5.705, "b": 6.059, "c": 8.983}, "sites": [["Cu", "4c", 0.25, 0.25, 0.25], ["Zn", "4e", 0, 0.25, 0.6592], ["Pt", "4a", 0, 0, 0], ["O", "8h", 0, 0.0276, 0.2243], ["O", "8i", 0.2331, 0.25, 0.9839]], "relaxed_in": "r²SCAN+U (U = 3 eV on Cu)", "before_relaxation": {"source": "a calculated one from the Alexandria database", "space_group": "Imma", "cell": {"a": 5.742, "b": 6.14, "c": 9.207}, "sites": [["Cu", "4c", 0.25, 0.25, 0.25], ["Zn", "4e", 0, 0.25, 0.6619], ["Pt", "4a", 0, 0, 0], ["O", "8h", 0, 0.0295, 0.2212], ["O", "8i", 0.2342, 0.25, 0.9824]]}}, "notes_on_the_results": {"notes": ["The formation energy is relative to Cu's fitted energy, hcp Zn, fcc Pt and O₂'s fitted energy.", "Occupations of the d shells' natural orbitals, out of 1 for each spin, with U = 3 eV on Cu: Cu, majority 1.00 × 3, 0.99 × 2 and minority 1.00 × 3, 0.99, 0.35.", "The electrons with a U may settle in several states, and this is the lowest that a search found in this cell."]}, "run_times": {"relaxation_and_ground_state": ["The learned potential PET-MAD, first guess at the structure, which DFT may not use (14 atoms): 13 s on 4 vCPUs (AMD EPYC).", "Our DFT code, r²SCAN+U single point, 10 runs: from 9 s (14 atoms, 72 k-points, light settings) to 29 s (28 atoms, 36 k-points, spin-polarised, light settings) on 4 vCPUs (AMD EPYC), summing to 3.1 min.", "Our DFT code, r²SCAN+U single point, 9 runs (spin-polarised): from 9 s (28 atoms, 32 k-points, light settings) to 51 s (28 atoms, 180 k-points) on 16 vCPUs (AMD EPYC), summing to 3.2 min.", "Our DFT code, r²SCAN+U search for the lowest filling of the orbitals, 2 runs (spin-polarised, light settings): 15 s (14 atoms, 16 k-points) and 33 s (28 atoms, 8 k-points) on 4 vCPUs (AMD EPYC).", "Our DFT code, r²SCAN+U relaxation (14 atoms, 72 k-points, spin-polarised, 6 steps): 17 s on 16 vCPUs (AMD EPYC).", "Our DFT code, r²SCAN+U single point with band energies, 3 runs (28 atoms, spin-polarised): from 13 s (24 k-points, bands at 11 k-points) to 97 s (180 k-points, bands at 77 k-points) on 16 vCPUs (AMD EPYC), summing to 2.6 min.", "Our DFT code, r²SCAN+U+SOC single point with band energies (28 atoms, 24 k-points, bands at 11 k-points): 3.0 min on 16 vCPUs (AMD EPYC).", "Together these used 2.7 vCPU-hours."]}}